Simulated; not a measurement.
{"formula": "Ra(IO3)2", "space_group": "C2/c", "property": "spin–orbit splittings at the band edges", "method": {"name": "r²SCAN with spin–orbit coupling", "program": "dft", "known_error": "In our tests on 11 semiconductors with no atom heavier than tellurium, r²SCAN's split-off energies were typically 5% under the measured ones (in Carrier and Wei, arXiv:cond-mat/0403409), while its gaps are usually too narrow, and its spin splittings have had only one test against measurement (Sakano et al., arXiv:1205.3005)."}, "notes": ["The bands, and so the gap, were made self-consistent with spin–orbit coupling, with no atom moved.", "The crystal has an inversion, which with time reversal keeps every level twofold, so no band's spins are split.", "Coordinates of k are in the reciprocal axes of the conventional cell.", "The remaining notes are on the crystal's structure and ground state.", "Rough estimates, from structures that learned potentials relaxed, put some other structures of this formula higher, and DFT didn't calculate them.", "Nearly all the compounds of Ra from which the hull is built are copies of like elements' compounds, so a missing competing phase is likelier than usual.", "The gap in r²SCAN is typically 20 to 30% too narrow, by our tests."], "values": {"r²SCAN_gap_without_the_coupling_eV": 4.19, "r²SCAN_gap_with_the_coupling_eV": 4.14, "valence_top_at": "near k = (0.35, 0, −0.02)", "conduction_bottom_at": "zone-boundary point k = (0.5, 0.5, 0)", "valence_spin_splitting_meV": 0, "valence_spin_splitting_coefficient_α_eV_Å": 0, "conduction_spin_splitting_meV": 0, "conduction_spin_splitting_coefficient_α_eV_Å": 0}, "structure": {"cell": {"a": 12.823, "b": 8.033, "c": 8.751, "beta": 128.96}, "sites": [["Ra", "4e", 0, 0.1299, 0.25], ["I", "8f", 0.18, 0.4717, 0.686], ["O", "8f", 0.0809, 0.3401, 0.0763], ["O", "8f", 0.1527, 0.0603, 0.6578], ["O", "8f", 0.1823, 0.4041, 0.4904]], "relaxed_in": "r²SCAN", "starting_structure": "a guess, made by putting other elements into another crystal's structure, with its cell estimated from like compounds, by learned potentials and a fit to DFT's volumes"}, "ground_state": {"method": "r²SCAN", "program": "dft", "energy_above_hull_meV_per_atom": 0, "magnetic_order": "none"}, "notes_on_the_results": {"notes": ["Without the coupling, neither edge is a threefold level that lies clear of the other bands, so no split-off energy is given."]}, "run_times": {"this_property": ["r²SCAN+SOC single point with band energies (18 atoms, 3×3×3 k-mesh, with a search for the band edges over many further k-points): 5.4 min on 16 vCPUs (AMD EPYC)."]}}